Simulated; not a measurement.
{"formula": "Cs4HBrCl2", "space_group": "P2/m", "property": "effective masses", "method": {"name": "r²SCAN+rVV10 without spin–orbit coupling or phonons, as the bare bands' conductivity masses, averaged over each edge's carriers at 300 K", "program": "The DFT code and BoltzTraP2 26.3.1", "known_error": "We have no test on bands as narrow as its holes', whose masses depend strongly on the functional, and whose real carriers often hop as small polarons, while in our tests the electrons' masses of 12 semiconductors were 8% off HSE06's."}, "notes": ["A carrier's mass is the harmonic mean over directions.", "The distance to the next band is the least at one k-point, among the states within 0.1 eV of the edge.", "A density-of-states mass gives the effective density of states at 300 K, and can lie under the conductivity mass where a band isn't parabolic.", "Values are capped at 50 mₑ. A heavier mass is only rough, and the interpolation's noise can make it far too light.", "Coordinates of k are in the reciprocal axes of the conventional cell.", "The remaining notes are on the crystal's structure and ground state.", "The gap in r²SCAN+rVV10 is typically 20 to 30% too narrow, by our tests."], "structure": {"cell": {"a": 8.462, "b": 4.887, "c": 8.476, "beta": 109.42}, "sites": [["Cs", "2m", 0.2514, 0, 0.7655], ["Cs", "2n", 0.2434, 0.5, 0.2353], ["H", "1a", 0, 0, 0], ["Br", "1f", 0, 0.5, 0.5], ["Cl", "1e", 0.5, 0.5, 0], ["Cl", "1g", 0.5, 0, 0.5]], "relaxed_in": "r²SCAN+rVV10", "starting_structure": "a calculated one from the Alexandria database"}, "values": {"electron_mass_mₑ": 0.74, "electron_masses_by_direction_mₑ": {"along b": 0.61, "at 7° from [101]": 0.71, "at 7° from [10−1]": 0.97}, "electron_density_of_states_mass_mₑ": 1.0, "effective_density_of_conduction_states_at_300_K_per_cm3": 2.5e+19, "conduction_bottom_at": "Γ", "distance_to_the_next_conduction_band_eV": 0.0, "hole_mass_mₑ": 13, "hole_masses_by_direction_mₑ": {"along b": 5.5, "at 2° from [10−1]": 29, "at 2° from [101]": "over 50"}, "hole_density_of_states_mass_mₑ": 10, "effective_density_of_valence_states_at_300_K_per_cm3": 8e+20, "valence_top_at": "zone-boundary point k = (0.5, 0.5, 0)", "distance_to_the_next_valence_band_eV": 2.03}, "ground_state": {"method": "r²SCAN+rVV10", "program": "dft", "energy_above_hull_meV_per_atom": 52, "magnetic_order": "none"}, "notes_on_the_results": {"notes": ["Holes, whose edge lies at the zone-boundary point k = (0.5, 0.5, 0): 5.55 mₑ along b, 29.0 at 2° from [10−1] and 65 at 2° from [101], with a harmonic mean of 13.0. Their density-of-states mass, with all bands and valleys, is 10.0 mₑ. At the edge's own wavevector, the next band lies 2.20 eV lower. Among the states within 0.1 eV of the edge, that vertical distance falls to about 2.03 eV."]}, "run_times": {"this_property": ["r²SCAN+rVV10 single point with band energies (8 atoms, 32 k-points, bands at 46 k-points): 8 s on 4 vCPUs (AMD EPYC).", "r²SCAN+rVV10 single point with band energies, 4 runs (8 atoms, 32 k-points): from 8 s (bands at 291 k-points) to 17 s (bands at 320 k-points) on 16 vCPUs (Intel Xeon), summing to 50 s.", "BoltzTraP2, band interpolation and Boltzmann transport (8 atoms, 3 bands, 550 irreducible k-points): 4 s on 4 vCPUs (AMD EPYC).", "Together these used 14 vCPU-minutes."]}}